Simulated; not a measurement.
{"formula": "Rh2CrSn", "space_group": "P4/mmm", "property": "plasma frequency and Fermi velocity", "method": {"name": "r²SCAN", "program": "The DFT code and BoltzTraP2 26.3.1", "known_error": "In our tests on 28 metals, its plasma frequencies missed the measured ones by 13% in the median and were mostly too high, most of all in the magnets Fe and FeSn, at 1.7 and 2.6 times the measured."}, "notes": ["BoltzTraP2 interpolated the bands from 405 irreducible k-points. The sums over the Fermi surface are at 300 K, without spin–orbit coupling. The plasma frequency is Drude's, unscreened. All electrons are taken to have one mean free path λ, which isn't calculated. Correlations that make electrons heavier are left out.", "These are the figures of the magnetic order that is given, and can change much with that order.", "The remaining notes are on the crystal's structure and ground state.", "r²SCAN puts the magnetic metals Cr, Fe and Co too low in energy beside many of their compounds, so one that has been made can seem unstable, most of all where that element is among its competing phases.", "r²SCAN can give a metal moments that are too large, or that the real one lacks, and can choose the wrong order."], "caution": "The crystal's structure or ground state is in some doubt; see the notes after the results.", "values": {"plasma_frequency_eV": 3.68, "rms_fermi_velocity_1e5_m_per_s": 3.75, "resistivity_times_mean_free_path_1e-16_ohm_m2": 14.5, "lowest_plasma_frequency_eV": 3.68, "highest_plasma_frequency_eV": 3.7, "resistivity_times_mean_free_path_along_best_axis_1e-16_ohm_m2": 13.7, "resistivity_times_mean_free_path_along_worst_axis_1e-16_ohm_m2": 16.4}, "structure": {"cell": {"a": 4.164, "c": 3.538}, "sites": [["Rh", "2e", 0, 0.5, 0.5], ["Cr", "1a", 0, 0, 0], ["Sn", "1c", 0.5, 0.5, 0]], "relaxed_in": "r²SCAN", "starting_structure": "a calculated one from the Alexandria database"}, "ground_state": {"method": "r²SCAN", "program": "dft", "energy_above_hull_meV_per_atom": 69, "magnetic_order": "antiferromagnetic"}, "notes_on_the_results": {"notes": ["The plasma frequency is 3.68 eV in the ab plane and 3.70 along c, with a root mean square of 3.68. On their own k-mesh, these sums have 0.57 states per eV and atom at the Fermi level.", "The resistivity times λ is 13.7 × 10⁻¹⁶ Ω m² in the ab plane and 16.4 along c, with a harmonic mean of 14.5.", "The remaining notes are on the crystal's structure and ground state.", "The crystal lies 69 meV per atom above another structure of this formula, one from the Materials Project in space group I4/mmm."]}, "run_times": {"this_property": ["r²SCAN single point with band energies, 5 runs (8 atoms, 12×12×12 k-mesh, spin-polarised): from 16 s (bands at 405 k-points) to 33 s (bands at 320 k-points) on 16 vCPUs, summing to 2.0 min.", "BoltzTraP2, band interpolation and Boltzmann transport, 3 runs (8 atoms, 12 bands): from 5 s (66 irreducible k-points) to 6 s (405 irreducible k-points) on 4 vCPUs (Intel Xeon), summing to 16 s.", "Together these used 33 vCPU-minutes."]}}